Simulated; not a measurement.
{"formula": "KNa2FeO3", "space_group": "Pnma", "property": "surface energy and band edges", "of": {"face": "(0 0 1)", "termination": "2 Na, with O at 0.92 Å beneath it as cut"}, "method": {"name": "r²SCAN+U (U = 2.5 eV on Fe) on a slab, with HSE06 for the band edges that are marked so", "program": "dft", "known_error": "Magnets with a gap are untested, and on ten faces of other crystals ionisation energies were on average 0.8 eV too low in r²SCAN and 0.4 eV off in HSE06, and up to 1.7 and 1.1 too low. No slab in those tests had a U."}, "notes": ["The slab was started in the crystal's magnetic order, and no other was tried at the face.", "The band edges are the crystal's own, and leave out the face's states in the gap.", "The moments are sizes, for each element's outermost atoms, however deep those lie. Each is within a sphere whose radius is about 0.4 of its atom's shortest bond, so a change in that bond at the face changes the value by that alone.", "The cut isn't flat, but goes round some atoms.", "The cut breaks 29.6 Na–O (2.35 to 2.77 Å) and 4.9 K–O (3.01 Å) bonds per nm², for the two new faces together.", "With a U, the d or f electrons at a face may have several states, and no other was sought.", "The slab is bare and stoichiometric. A learned potential (PET-OMat) chose its cut and starting positions, from which r²SCAN+U relaxed it, with its middle held. A reconstruction may have been missed.", "The remaining notes are on the crystal's structure and ground state.", "In our tests on oxides, the gap in r²SCAN with a U missed measured ones by 0.5 eV on average, and was about as often too wide as too narrow.", "r²SCAN+U can choose the wrong magnetic order, or give one to a crystal that really has none."], "caution": "Some of these results are doubtful; see the notes after them.", "structure": {"cell": {"a": 6.525, "b": 6.216, "c": 10.149}, "sites": [["K", "4c", 0.1616, 0.25, 0.4649], ["Na", "8d", 0.0104, 0.0088, 0.7691], ["Fe", "4c", 0.1691, 0.25, 0.0106], ["O", "4a", 0, 0, 0], ["O", "4c", 0.282, 0.25, 0.1785], ["O", "4c", 0.3361, 0.25, 0.8624]], "relaxed_in": "r²SCAN+U (U = 2.5 eV on Fe)", "starting_structure": "a measured one from the Crystallography Open Database", "slab": {"atoms": 84, "thickness_A": 30.4, "surface_cell": {"a": 6.22, "b": 6.52, "gamma": 90.0}}}, "values": {"surface_energy_J_per_m2": 0.97, "ionisation_energy_eV": 2.01, "electron_affinity_eV": -1.15, "ionisation_energy_hse06_eV": 2.57, "electron_affinity_hse06_eV": -1.54, "gap_at_face_eV": 1.26, "empty_surface_states_below_conduction_bottom_eV": 1.91, "tensile_surface_stress_averaged_over_directions_N_per_m": -0.7, "outer_atoms_move_out_from_slab_middle_A": {"Na": -0.28}, "moment_within_spheres_of_topmost_atoms_μB": {"Fe": 3.68}, "their_moment_within_spheres_in_the_crystal_μB": {"Fe": 3.65}}, "ground_state": {"method": "r²SCAN+U", "program": "dft", "energy_above_hull_meV_per_atom": 0, "magnetic_order": "antiferromagnetic"}, "notes_on_the_results": {"notes": ["The lowest of the face's empty states lies only 0.75 eV under the vacuum level, and so may reach well outside the face.", "Another cut of this face gives 1.01 J/m²."]}, "run_times": {"this_property": ["The learned potential PET-OMat, first guess at the structure, which DFT may not use (28 atoms): 22 s on 4 vCPUs (Intel Xeon).", "The learned potential PET-OMat, screening and relaxations of candidate slabs, 4 runs: from 85 s (at most 96 atoms, 1 face) to 5.7 min (at most 96 atoms, 9 faces) on 16 vCPUs (Intel Xeon), summing to 14 min.", "r²SCAN+U relaxation in a fixed cell, 8 runs (spin-polarised, cell with vacuum): from 40 s (56 atoms, 9 k-points, 4 steps) to 3.4 min (140 atoms, 4 k-points, 5 steps) on 16 vCPUs, summing to 12 min.", "r²SCAN+U single point, 14 runs (spin-polarised): from 16 s (28 atoms, 36 k-points) to 2.8 min (84 atoms, 8 k-points, cell with vacuum) on 16 vCPUs, summing to 15 min.", "r²SCAN+U single point (28 atoms, 32 k-points, spin-polarised): 86 s on 4 vCPUs (Intel Xeon).", "r²SCAN+U single point with band energies, 4 runs (spin-polarised, cell with vacuum): from 2.3 min (84 atoms, 8 k-points, bands at 17 k-points) to 5.2 min (140 atoms, 6 k-points, bands at 14 k-points) on 16 vCPUs (AMD EPYC), summing to 13 min.", "r²SCAN+U single point with band energies, 2 runs (28 atoms, 18 k-points, bands at 1 k-point, spin-polarised): 51 to 54 s each on 4 vCPUs (Intel Xeon).", "HSE06 single point with band energies (28 atoms, 18 k-points, bands at 4 k-points, spin-polarised): 59 s on 16 vCPUs (AMD EPYC).", "HSE06 single point, 4 runs (4 k-points, spin-polarised, cell with vacuum): from 86 s (56 atoms) to 3.4 min (84 atoms) on 16 vCPUs (AMD EPYC), summing to 9.1 min.", "Together these used 17 vCPU-hours.", "These runs were for 4 cuts of its faces together."]}}